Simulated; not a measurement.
{"formula": "LiGaO2", "space_group": "Pna2_1", "property": "relaxed structure and ground state", "method": {"name": "optB86b-vdW", "program": "VASP 6.6.1", "in_general": "The crystal is relaxed with density functional theory in VASP, a plane-wave PAW code, using optB86b-vdW, a nonlocal van der Waals functional, with spin. DFT starts from a learned potential's guess (PET-MAD or PET-OMat) where that lies near the starting structure, and from the starting structure too where the guess goes far. A few collinear magnetic orders are tried wherever a moment survives, and the relaxation keeps the starting symmetry unless such an order lowers it. All this is at 0 K, for perfectly ordered crystals, without zero-point energy, spin–orbit coupling or a Hubbard U. VASP gives the energies, forces and stresses, and our own optimiser moves the atoms and the cell, with the stress corrected for the finite cutoff."}, "values": {"volume_Å3_per_atom": 10.92, "density_g_per_cm3": 4.13, "formation_energy_eV_per_atom": -2.143, "band_gap_eV": 3.27, "least_direct_gap_eV": 3.27, "magnetic_order": "none"}, "structure": {"cell": {"a": 5.424, "b": 6.384, "c": 5.044}, "sites": [["Li", "4a", 0.0821, 0.1244, 0], ["Ga", "4a", 0.0829, 0.626, -0.004], ["O", "4a", 0.0711, 0.6147, 0.625], ["O", "4a", 0.0899, 0.1359, 0.6074]], "relaxed_in": "optB86b-vdW", "starting_structure": "a measured one from the Crystallography Open Database", "before_relaxation": {"space_group": "Pna2_1", "cell": {"a": 5.395, "b": 6.367, "c": 5.005}, "sites": [["Li", "4a", 0.082, 0.128, 0], ["Ga", "4a", 0.0823, 0.6263, 0.01], ["O", "4a", 0.0682, 0.6117, 0.6405], ["O", "4a", 0.0931, 0.1376, 0.6163]]}}, "measured": ["Measured at an unlisted temperature: a = 5.395 Å, b = 6.367 Å and c = 5.005 Å (Inorganic Materials (USSR) 37, 281, 2001; COD 1526802). The relaxed volume is 1.6% larger. In the measured cell, the relaxed fractional coordinates put every atom within 0.06 Å of its measured place."], "notes_on_the_results": {"notes": ["Relaxed LiGaO₂: space group Pna2_1, 16 atoms in the primitive cell, 10.92 Å³ per atom, 4.13 g/cm³", "Neighbours: Li has 4 O (1 at 1.97, 2 at 1.98 and 1 at 1.99 Å) [LiO₄ tetrahedron, angles 107 to 115°]. Ga has 4 O (1 at 1.86 and 3 at 1.87 Å) [GaO₄ tetrahedron]. O1 has 2 Ga at 1.87 Å and 2 Li at 1.97 and 1.99 Å. O2 has 2 Ga at 1.86 and 1.87 Å and 2 Li at 1.98 Å. The shortest Li–Ga distance is 3.09 Å, Li–Li 3.11 Å and Ga–Ga 3.12 Å.", "Formation energy: −2.143 eV per atom, from bcc Li (space group Im-3m), α-Ga (space group Cmce) and O₂ molecules.", "Magnetism: no moments survive from a start with parallel spins.", "Band gap (optB86b-vdW): 3.27 eV, direct, at Γ."]}, "run_times": {"this_calculation": ["VASP, optB86b-vdW single point, 2 runs (16 atoms): 33 s (36 k-points, spin-polarised, light settings) and 38 s (120 k-points) on 32 vCPUs (AMD EPYC).", "The learned potential PET-OMat, finite-difference Hessian to precondition DFT's relaxation (16 atoms): 9 s on 4 vCPUs (AMD EPYC).", "VASP, optB86b-vdW relaxation (16 atoms, 36 k-points, 3 steps): 74 s on 32 vCPUs (AMD EPYC).", "VASP, optB86b-vdW single point with band energies (16 atoms, 54 k-points, bands at 97 k-points): 63 s on 32 vCPUs (AMD EPYC).", "Together these used 1.9 vCPU-hours."]}}